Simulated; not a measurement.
{"formula": "Ca3Mn2Ge3O12", "space_group": "I4_1/a", "property": "orbital make-up of the electronic states", "method": {"name": "r²SCAN+U (U = 1.7 eV on Mn), with Löwdin's projections of the states", "program": "our DFT code", "known_error": "In our tests on eleven compounds of Cr to Ni, VASP's U, which acts on other orbitals than our DFT code's, gave the d states 1 to 9 points more of the valence edge, in one made the lowest empty state another band's, and moved the d states' centre up by up to 0.4 eV and the anion's p down by up to 0.6 in the five where those were compared, while another choice of orbitals often changes a share by 10 to 60% of itself."}, "notes": ["Our DFT code projects the states on free atoms' orbitals, made orthogonal by Löwdin's method, and our own script averages over energy, so counts and shares are approximate.", "A shell's centre is the mean energy of the middle 80% of its filled states, over all its element's atoms, and its marks are the means around their 10% and 90% points. Its count includes its share of the bonds, so a formally empty shell has one too.", "What a shell has below the lowest energy that is counted, as in the 2s bands of N, O and F, is left out, so its count can be short.", "Energies are from the valence-band top, and states are counted down to −12 eV, or −17 for Ge 4s. A shell may have gaps between its marks, so its centre is a mean and needn't be a level. Weight in a distant band can pull a mark far out, and the centre too.", "The U lowers the filled states of the shell that it acts on and raises the empty ones, so these figures depend on its size.", "The shares of the highest filled and the lowest empty state are means over any states that are degenerate with them. Those within 0.3 eV can differ, since a flatter band nearby can outweigh that state.", "The rest of the states lies in shells that aren't named, such as most elements' outer s, or in no orbital, as between the atoms. Most metals' empty p shells aren't projected on, so their neighbours' counts and shares take in part of that weight.", "The empty d shell of Ca is projected on for the shares, and not for the counts.", "The d shell of Ca is wide enough to take in part of the neighbours' states, so its weight in the filled states can be too high.", "The remaining notes are on the crystal's structure and ground state.", "In our tests on oxides, the gap in r²SCAN with a U missed measured ones by 0.5 eV on average, and was about as often too wide as too narrow.", "r²SCAN+U can choose the wrong magnetic order, or give one to a crystal that really has none."], "caution": "The crystal's structure or ground state is in some doubt; see the notes after the results.", "values": {"filled_shells": {"Mn 3d": {"electrons_per_atom": 4.9, "centre_eV": -3.76, "lower_mark_eV": -5.8, "upper_mark_eV": -1.0}, "Ge 4s": {"electrons_per_atom": 0.5, "centre_eV": -8.01, "lower_mark_eV": -8.4, "upper_mark_eV": -6.3}, "Ge 4p": {"electrons_per_atom": 1.0, "centre_eV": -5.0, "lower_mark_eV": -6.1, "upper_mark_eV": -3.0}, "O 2p": {"electrons_per_atom": 5.1, "centre_eV": -3.32, "lower_mark_eV": -6.2, "upper_mark_eV": -1.6}}, "shares_within_0.3_eV_of_the_valence_band_top_percent": {"O 2p": 51, "Mn 3d": 40, "Ge 4p": 1, "Ca 3d": 1, "the rest": 5}, "shares_within_0.3_eV_of_the_conduction_band_bottom_percent": {"Mn 3d": 54, "O 2p": 34, "Ge 4p": 2, "Ge 4s": 1, "Ca 3d": 1, "the rest": 7}, "shares_of_the_highest_filled_state_percent": {"O 2p": 53, "Mn 3d": 40, "Ge 4p": 2, "Ca 3d": 1, "the rest": 5}, "shares_of_the_lowest_empty_state_percent": {"Mn 3d": 55, "O 2p": 32, "Ge 4s": 2, "Ge 4p": 2, "Ca 3d": 1, "the rest": 8}}, "structure": {"origin_choice": 2, "cell": {"a": 12.323, "c": 12.368}, "sites": [["Ca", "8e", 0, 0.25, 0.3722], ["Ca", "16f", 0.1251, 0.0027, 0.7503], ["Mn", "8c", 0, 0, 0], ["Mn", "8d", 0, 0, 0.5], ["Ge", "4a", 0, 0.25, 0.125], ["Ge", "4b", 0, 0.25, 0.625], ["Ge", "16f", 0.1251, 0.4962, 0.7583], ["O", "16f", 0.0321, 0.4459, 0.8564], ["O", "16f", 0.0357, 0.0501, 0.3377], ["O", "16f", 0.0482, 0.1492, 0.0358], ["O", "16f", 0.0521, 0.3467, 0.5326], ["O", "16f", 0.1438, 0.0373, 0.5455], ["O", "16f", 0.1623, 0.4696, 0.0599]], "relaxed_in": "r²SCAN+U (U = 1.7 eV on Mn)", "starting_structure": "a measured one from the Crystallography Open Database"}, "ground_state": {"method": "r²SCAN+U", "program": "our DFT code", "energy_above_hull_meV_per_atom": 0, "magnetic_order": "antiferromagnetic"}, "notes_on_the_results": {"notes": ["The remaining notes are on the crystal's structure and ground state.", "The electrons with a U may settle in several states, and this is the lowest that a search found in this cell."]}, "run_times": {"this_property": ["Our DFT code, r²SCAN+U single point with density of states, 2 runs (80 atoms, 3×3×3 k-mesh, 7×7×7 k-mesh for the density of states, spin-polarised): 21 min each on 16 vCPUs (AMD EPYC).", "Of these, the runs added for the analysis of the shells (methods run: r²SCAN+U) used 5.6 vCPU-hours.", "Of these, the runs added for the analysis of the band edges (methods run: r²SCAN+U) used 5.7 vCPU-hours.", "A calculation may also rest on runs that weren't added for it."]}}